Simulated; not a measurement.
{"formula": "Ge5Si11", "space_group": "Cm", "property": "doping limits", "method": {"name": "r²SCAN supercells of the charged native defects, at one k-point, corrected for their size, and set against HSE06's band edges", "program": "VASP 6.6.1, with our DFT code for the band edges and the permittivity, and pydefect 0.10.1 for the correction", "known_error": "Where two crystals' limits differed by 0.75 eV or more, the one with the lower value had reached the higher measured carrier density in 26 of 26 p-type pairs, mostly against three oxides, and 36 of 47 n-type ones, and in wide gaps the limits can be too hopeful by 0.7 eV or more."}, "notes": ["A limit is the Fermi level at which the first of these native defects costs nothing, and says nothing of whether a dopant dissolves or is shallow."], "values": {"host_band_gap_eV": 1.05, "p_type_limit_above_valence_band_eV": -1.53, "n_type_limit_below_conduction_band_eV": -0.93, "growth_for_these_limits": "the only one that competing phases leave"}, "structure": {"cell": {"a": 27.809, "b": 3.895, "c": 13.492, "beta": 113.83}, "sites": [["Ge", "2a", 0, 0, 0], ["Ge", "2a", 0.028, 0, 0.3565], ["Ge", "2a", 0.1241, 0, 0.4375], ["Ge", "2a", 0.4036, 0, 0.1725], ["Ge", "2a", 0.528, 0, 0.6073], ["Ge", "2a", 0.6534, 0, 0.0443], ["Ge", "2a", 0.7478, 0, 0.6263], ["Ge", "2a", 0.7795, 0, 0.4808], ["Ge", "2a", 0.8702, 0, 0.0582], ["Ge", "2a", 0.9038, 0, 0.9169], ["Si", "2a", 0.0295, 0, 0.8557], ["Si", "2a", 0.1222, 0, 0.9321], ["Si", "2a", 0.1537, 0, 0.7935], ["Si", "2a", 0.1549, 0, 0.2944], ["Si", "2a", 0.2475, 0, 0.3697], ["Si", "2a", 0.2467, 0, 0.8731], ["Si", "2a", 0.279, 0, 0.2312], ["Si", "2a", 0.2797, 0, 0.7366], ["Si", "2a", 0.372, 0, 0.3137], ["Si", "2a", 0.3721, 0, 0.8071], ["Si", "2a", 0.4039, 0, 0.6694], ["Si", "2a", 0.497, 0, 0.7498], ["Si", "2a", 0.4976, 0, 0.2463], ["Si", "2a", 0.5304, 0, 0.1109], ["Si", "2a", 0.623, 0, 0.1881], ["Si", "2a", 0.6228, 0, 0.6863], ["Si", "2a", 0.6539, 0, 0.5482], ["Si", "2a", 0.7482, 0, 0.1236], ["Si", "2a", 0.7762, 0, 0.9805], ["Si", "2a", 0.8741, 0, 0.5619], ["Si", "2a", 0.9033, 0, 0.4206], ["Si", "2a", 0.9959, 0, 0.4966]], "relaxed_in": "r²SCAN", "starting_structure": "a calculated one from the Open Quantum Materials Database"}, "ground_state": {"method": "r²SCAN", "program": "our DFT code", "energy_above_hull_meV_per_atom": 7, "magnetic_order": "none"}, "notes_on_the_results": {"notes": ["The limits are from vacancies of Ge and Si; the vacancy of a whole Ge₂ group; interstitial Ge and Si; the antisites Ge on Si and Si on Ge. Of the sites of Ge and Si, only three each were calculated. Net charges are in brackets, with any spin. The elements' usual charges are no guide here, so each is taken with its electrons paired at growing charges of both signs, up to one that is too great for it, and beyond 4 only as far as its ions' full charges lead. Unpaired electrons are tried where one of those states has a level for them. A listed state needn't be the defect's stable one anywhere in the gap, and at a high charge may include carriers that the host traps beside it. A defect that rebuilds its bonds in a way that wasn't calculated may cost less, which would make a limit too hopeful. No group was calculated as an interstitial. The supercell has 96 atoms, and its images lie 11.7 Å apart. There, at one mean-value k-point, away from Γ, VASP relaxed 157 defect structures with PBEsol, and then, with r²SCAN, each defect's best at each charge that it held. A relaxation stops, often at its first step in the second functional, once it is predicted to gain under 4 meV more in the first or 8 meV in the second, and that gain is counted. One that runs out of steps may have up to 50 meV left. The size correction (after Kumagai and Oba) uses a static permittivity of 12.6 to 12.7 by axis.", "Aligned by the mean electrostatic potential, HSE06's valence-band top lies 0.22 eV below r²SCAN's, and its conduction-band bottom 0.11 eV above r²SCAN's, whose gap is 0.72 eV with the supercell's settings. The chemical potentials are bounded by the crystal's competing phases, calculated in our DFT code with r²SCAN at 0 K. Any lower form of its own formula is ignored. These energies put the crystal 7 meV per atom above its competing phases of other formulas, which is within the functional's error, so it is taken as level with them, which narrows the chemical potentials' range or fixes them.", "p-type limit: −1.53 eV, counted from the valence-band top into the gap, and so inside the band. Only with the Fermi level there would interstitial Si (2+) cost nothing. This is with chemical potentials, counted from the elements at 0 K, of 0.00 eV for Ge and 0.00 eV for Si, in equilibrium with elemental Ge and elemental Si.", "In that growth, with the Fermi level at the valence-band top, the formation energies, in the order in which the donors would pin it, are 3.07 eV for interstitial Si (2+), 3.09 eV for interstitial Ge (2+), 4.00 eV for the Ge vacancy (2+), 4.13 eV for the Si vacancy (2+), 6.22 eV for the Ge₂ vacancy (2+), 3.49 eV for the Ge vacancy (+, spin 1/2), 3.58 eV for the Si vacancy (+, spin 1/2) and 6.30 eV for the Ge₂ vacancy (+, spin 1/2). Where a defect costs more at a greater charge, by these energies it never takes that charge with the Fermi level in the gap. Interstitial Si (2+) has 6 Si at 2.47 to 2.81 Å and 4 Ge at 2.81 to 2.84 Å.", "n-type limit: −0.93 eV, counted from the conduction-band bottom into the gap, and so inside the band. Only with the Fermi level there would the Si vacancy (4−) cost nothing. This is in the same growth.", "In that growth, with the Fermi level at the conduction-band bottom, the formation energies, in the order in which the acceptors would pin it, are 3.70 eV for the Si vacancy (4−), 3.75 eV for the Ge vacancy (4−), 3.05 eV for the Ge vacancy (3−, spin 1/2), 3.08 eV for the Si vacancy (3−, spin 1/2), 2.63 eV for the Ge vacancy (2−), 2.75 eV for the Si vacancy (2−, spin 1), 5.81 eV for the Ge₂ vacancy (4−), 5.19 eV for the Ge₂ vacancy (3−, spin 1/2), 4.68 eV for interstitial Si (2−), 4.83 eV for interstitial Ge (2−), 5.08 eV for the Ge₂ vacancy (2−), 2.75 eV for the Ge vacancy (−, spin 1/2), 2.88 eV for the Si vacancy (−, spin 1/2), 4.25 eV for interstitial Si (−, spin 1/2) and 5.30 eV for the Ge₂ vacancy (−, spin 1/2). Where a defect costs more at a greater charge, by these energies it never takes that charge with the Fermi level in the gap. Around the Si vacancy (4−), one Si atom nearby moves 2.0 Å, into the empty site (so that the vacancy is then on that atom's site), and then has 3 Si at 2.39 Å.", "The Ge vacancy (4+), the Ge vacancy (3+), the Si vacancy (4+), the Si vacancy (3+), the Ge₂ vacancy (4+), the Ge₂ vacancy (3+), interstitial Ge (4+), interstitial Ge (3+), interstitial Si (4+), interstitial Si (3+), Ge on Si (2+), Ge on Si (+), Si on Ge (2+) and Si on Ge (+) are left out, since each doesn't hold that charge here, and takes electrons from the valence band or from distant atoms. Interstitial Ge (4−), interstitial Ge (−), interstitial Ge (3−), interstitial Si (4−), interstitial Si (3−), Ge on Si (2−), Ge on Si (−), Si on Ge (2−) and Si on Ge (−) are left out, since each doesn't hold that charge here, and gives electrons to the conduction band or to distant atoms. Whether a defect holds a charge was tested only in PBEsol or r²SCAN, so a state that is left out might be held with the Fermi level between r²SCAN's band edge and HSE06's. Both limits lie beyond r²SCAN's own band edges, so such a state could pin the Fermi level sooner. A hole or an electron in a wide orbital that is made of a band's own states is taken to move with that band's edge from r²SCAN to HSE06. The formation energies above include that change, which is 0.87 eV for the Ge vacancy (2+), 0.44 eV for the Ge vacancy (+, spin 1/2), 0.87 eV for the Si vacancy (2+), 0.44 eV for the Si vacancy (+, spin 1/2), 0.44 eV for the Ge₂ vacancy (2+), 0.65 eV for the Ge₂ vacancy (+, spin 1/2), 0.44 eV for the Ge vacancy (4−), 0.22 eV for the Ge vacancy (3−, spin 1/2), 0.44 eV for the Si vacancy (4−), 0.22 eV for the Si vacancy (3−, spin 1/2), 0.22 eV for the Ge₂ vacancy (4−), 0.22 eV for interstitial Ge (2−) and 0.22 eV for interstitial Si (2−). Far inside a band, a charge state that wasn't calculated can form first. So may one that the defect doesn't hold at the band's edge. Such a limit can therefore be too hopeful, by up to about 1 eV.", "The remaining notes are on the crystal's structure and ground state.", "At its size, the gap in r²SCAN is typically 20 to 40% too narrow, by our tests, and can be under half the real one."]}, "run_times": {"this_property": ["Our DFT code, r²SCAN single point (32 atoms, 20 k-points): 22 s on 4 vCPUs (AMD EPYC).", "Our DFT code, HSE06 single point with band energies (32 atoms, 20 k-points, bands at 3 k-points): 5.2 min on 32 vCPUs (AMD EPYC).", "Our DFT code, r²SCAN single point with band energies (32 atoms, 48 k-points, bands at 4 k-points): 17 s on 16 vCPUs (AMD EPYC).", "Our DFT code, r²SCAN DFPT Γ-point phonons, permittivity and Born charges with their ground state (32 atoms, 80 k-points, further k-points of its own for the field's response): 23 min on 16 vCPUs (AMD EPYC).", "pydefect, finite-size charge corrections, 187 runs: 2 to 4 s each on 4 vCPUs (AMD EPYC), summing to 8.0 min.", "Its runs, timed or not, include those on the perfect crystal, and any on an element, but not those behind its hull of competing phases."]}}